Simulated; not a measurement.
{"formula": "BaFe12O19", "space_group": "P6_3/mmc", "property": "the electronic and static permittivities, Born charges and optical vibrations at Γ", "method": {"name": "the dielectric response, starting from the crystal as relaxed in HSEsol", "program": "our DFT code", "as_run": ["Our DFT code calculated the response to a field and the vibrations at Γ by perturbation theory in HSEsol, for the relaxed crystal, in its magnetic order. The force constants come from a coarser k-mesh than usual, on which soft polar vibrations come out too soft."], "in_general": "Perturbation theory gives the electronic permittivity and, except in most magnets, the Born charges. Where it can't take the ground state's functional, another stands in. Harmonic vibrations give the ions' part. Against measurements, r²SCAN's electronic permittivity was typically 5% off (HSE06's 2%), at worst 31% high or 66% low, and the top frequency 3%. Across 120 crystals, r²SCAN's static permittivity was typically 4% off below 20, and 21% above. Our DFT code gives the electrons' response and force constants. A repeat uses VASP. Our own scripts take slopes where runs give only forces or Berry phases, impose symmetry and sum rules, find the modes, and apply Gonze and Lee's formulas."}, "caution": "Some of these results are doubtful; see the notes after them.", "values": {"electronic_permittivity": null, "static_permittivity": null, "refractive_index": null, "birefringence": null, "lowest_optical_vibration_at_Γ_in_cm⁻¹": null, "highest_vibration_at_Γ_without_the_longitudinal_shift_in_cm⁻¹": null, "highest_vibration_at_Γ_with_the_longitudinal_shift_in_cm⁻¹": null}, "structure": {"cell": {"a": 5.842, "c": 22.925}, "sites": [["Ba", "2c", "1/3", "2/3", 0.25], ["Fe", "2a", 0, 0, 0], ["Fe", "2b", 0, 0, 0.25], ["Fe", "4f", "1/3", "2/3", 0.5273], ["Fe", "4f", "1/3", "2/3", 0.6904], ["Fe", "12k", 0.1687, 0.3374, 0.1084], ["O", "4e", 0, 0, 0.1512], ["O", "4f", "1/3", "2/3", 0.0548], ["O", "6h", 0.8182, 0.6364, 0.25], ["O", "12k", 0.1569, 0.3138, 0.552], ["O", "12k", 0.4979, -0.0042, 0.1494]], "relaxed_in": "HSEsol", "starting_structure": "a measured one from the Crystallography Open Database"}, "notes_on_the_results": {"notes": ["Our DFT code calculated the response to a field and the vibrations at Γ by perturbation theory in HSEsol, for the relaxed crystal, in its magnetic order. The force constants come from a coarser k-mesh than usual, on which soft polar vibrations come out too soft.", "This tool's values are printed only as calculated, and are too unsure to count as results. It has a soft vibration that may be polar, which may need a finer k-mesh than is used for a cell of this size.", "Electronic permittivity ε∞, with the ions held: 5.91 in the plane of a and b and 5.27 along c, with a mean of 5.69. Well below the gap and above the vibrations, the mean gives a refractive index of 2.386, and the birefringence is 0.134, with the lower index for a field along c.", "Born charges in e, as means over directions, with their range over an element's sites: Ba +2.83, Fe +3.33 to +4.50, O −2.74 to −2.30.", "The static permittivity is too unsure to count as a result. A polar vibration, at 38i cm⁻¹, is too near zero to tell whether the crystal would distort, since for such a vibration a real frequency under 60 cm⁻¹ can't be told from an imaginary one. From the electrons and the real vibrations alone, the static permittivity would be 19.4 in the plane of a and b and 18.4 along c, with a mean of 19.0.", "Optical vibrations at Γ, without the longitudinal shift, run from 38i to 750 cm⁻¹, and number 189. The lowest one's kinetic energy is 90% Fe, and the highest one's 99% O. With the field that a long polar wave brings, the polar vibrations reach 724 cm⁻¹ at most, so the highest frequency is still the 750 of one that isn't polar.", "By site, the lowest vibration's kinetic energy is 88% Fe2."], "on_the_method": {"caveats": ["This tool's values are printed only as calculated, and are too unsure to count as results. It has a soft vibration that may be polar, which may need a finer k-mesh than is used for a cell of this size.", "The static permittivity is too unsure to count as a result. A polar vibration, at 38i cm⁻¹, is too near zero to tell whether the crystal would distort, since for such a vibration a real frequency under 60 cm⁻¹ can't be told from an imaginary one."]}}, "run_times": {"this_calculation": ["Our DFT code, HSEsol DFPT Γ-point phonons with their ground state (64 atoms, 9 k-points, spin-polarised): 2.1 h on 32 vCPUs (AMD EPYC).", "Our DFT code, HSEsol single point (64 atoms, 16 k-points, spin-polarised): 28 min on 16 vCPUs (Intel Xeon).", "Our DFT code, HSEsol DFPT permittivity and Born charges with their ground state (64 atoms, 16 k-points, spin-polarised): 5.3 h on 32 vCPUs (AMD EPYC).", "Together these used 244 vCPU-hours."]}}